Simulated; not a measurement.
{"formula": "GdInTe2", "space_group": "R-3m", "property": "altermagnetism and spin splitting", "method": {"name": "r²SCAN+rVV10", "program": "dft", "known_error": "Its classing of a given order agreed with a second analysis for all 137 antiferromagnets in our tests, so it is as sure as the calculated order and structure."}, "notes": ["These values belong to the calculated collinear order, which may well not be the real one, and another order would have others.", "The values leave out spin–orbit coupling.", "The remaining notes are on the crystal's structure and ground state.", "The ground state's two gaps alone don't show whether spin–orbit coupling has inverted the bands.", "r²SCAN+rVV10 can choose the wrong magnetic order, or give one to a crystal that really has none."], "caution": "The crystal's structure or ground state is in some doubt; see the notes after the results.", "values": {"is_altermagnet": false, "largest_spin_moment_within_a_sphere_μB": 7.04}, "structure": {"cell": {"a": 4.406, "c": 24.065}, "sites": [["Gd", "3a", 0, 0, 0], ["In", "3b", 0, 0, 0.5], ["Te", "6c", 0, 0, 0.2589]], "relaxed_in": "r²SCAN+rVV10", "starting_structure": "a calculated one from the Alexandria database"}, "ground_state": {"method": "r²SCAN+rVV10", "program": "dft", "energy_above_hull_meV_per_atom": 20, "magnetic_order": "antiferromagnetic"}, "notes_on_the_results": {"notes": ["In the calculated order, spins are opposed in 2/3 of the Gd–Gd pairs at 4.41 Å. The real crystal's pattern can be another.", "It isn't an altermagnet, since a translation takes one spin's atoms to the other's, which makes the two spins' bands the same at every k-point. None of the orders that were searched is one.", "The remaining notes are on the crystal's structure and ground state.", "In r²SCAN+rVV10, a gap as narrow as this crystal's is often half the real one, or less."]}}